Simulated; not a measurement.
{"material": "amorphous Al₀.₅Hf₀.₅O₁.₂₇N₀.₃₂ on InSb", "family": "amorphous insulators on silicon, germanium and other cubic channels", "design": {"channel": "InSb", "host": "Al", "guest": "Hf", "share": 0.5, "nitrogen": 0.2}, "what": "one periodic stack of amorphous Al₀.₅Hf₀.₅O₁.₂₇N₀.₃₂ and InSb(001), with two interfaces", "formula": "Al38Hf38In48N26O106Sb40", "method": "A stack is periodic, with two abrupt interfaces on InSb(001), and has no native oxide, interlayer, hydrogen or fixed charge. Both of the channel's faces end in In. The insulator has just enough extra anions to take the electrons of the faces' cut bonds. The insulator was melted and quenched between the faces by the learned potential PET-MAD, with every mass set to 25 u, under restraints that keep the channel whole, its back bonds free of anions, the anions apart and the film unpolarised. Then r²SCAN relaxed it for up to about eight steps at one k-point, with the channel's inner planes held, and lined up the two sides by the potentials at their atoms. The insulator's edges are medians over 6 cells of the glass alone, which PET-MAD quenched and r²SCAN relaxed. They are from PBE0 with 1/ε∞ of exact exchange, in one snapshot of PET-MAD's zero-point and 300 K vibrations. The channel's edges are HSE06's at r²SCAN's lattice, with the valence edge raised as spin–orbit coupling raises r²SCAN's. The code is our DFT code, but for the channel's lattice and spin–orbit shift and the glass's ε∞, which are VASP's.", "check_against_measurements": {"summary": "This method failed its check, against internal photoemission from one group on 12 channels and photoemission from seven groups on silicon. Between channels, a change in the insulator's conduction edge over the channel's valence edge was 0.68 eV off (root mean square), where 0.5 was allowed and predicting no change gives 0.70. A change of insulator was 0.69 eV off for electrons, against 0.64, and 0.87 for holes, against 0.92. Without silica, both were about twice as far off as predicting no change. Against internal photoemission, the conduction edges of insulators other than silica lay 0.5 eV too low on silicon, on average, and 0.5 eV too high on germanium. Barriers for holes were 0.7 eV too high on average, and Al₂O₃'s and HfO₂'s on silicon 0.9 to 2.3 eV too high. Nine of the alloy channels weren't compared, SiGe among them. The channel's gap, which the barrier for electrons subtracts, is unchecked, as are the density, the permittivity and the bonds.", "properties": {}}, "caveats": ["The potential feels no long-range field, and it sets where the ions near the interface end up, and so the interface's dipole. Melting eight pairs again in r²SCAN moved their mean barriers by up to 0.7 eV, and the standard errors leave that out.", "A stack has a gap if r²SCAN gives it over 0.3 eV at its one k-point. The others are averaged in, and the mean is unsound if they are the majority.", "By our own rule, a cell is partly crystallised if its cations' strongest Bragg peak is over half a perfect crystal's. Glassy ones have 0.15 to 0.4 of it, and some lie between.", "The hybrid's gaps of these glasses can miss those of real films by about 2 eV either way. Silica's is 9.9 eV against a measured 8.9 (Afanas'ev and Stesmans, 2000)."], "caution": "Some of these results are doubtful; see the notes after them.", "against_photoemission": "This very pair wasn't compared. In the check's Al₂O₃ on InSb, the insulator's conduction edge over the channel's valence edge is 0.12 eV above one group's measured value, and the barrier for holes is 0.94 eV above what follows from that group's gap of the insulator. Nitrogen moves the valence edge, and this design may miss by another amount.", "this_stack": {"electron_barrier_ev": 3.304, "hole_barrier_ev": 2.191, "r2scan_gap_at_one_k_point_ev": 0.691}, "mean_of_all_stacks": {"electron_barrier_ev": 2.997, "hole_barrier_ev": 2.497, "percent_with_a_gap": 90.0}, "partly_crystallised": false, "strongest_bragg_peak_of_the_cations": 0.144, "mean_atom_of_the_channel_faces": {"bonds_to_insulator_anions": 2.062, "bonds_to_insulator_cations": 0.5, "bonds_along_the_face": 0.0, "share_with_under_four_bonds": 0.125}, "largest_force_left_ev_angstrom": 0.063, "quench_ps": 14.1, "structure_from_learned_potential": {"lattice_angstrom": [[13.113, 0.0, 0.0], [0.0, 13.113, 0.0], [0.0, 0.0, 33.656]], "sites_fractional": [["In", 0.004, 0.9857, 0.4791], ["In", 0.2736, 0.3174, 0.4805], ["In", 0.9984, 0.5469, 0.4849], ["In", 0.2557, 0.7019, 0.4889], ["In", 0.4788, 0.0233, 0.4817], ["In", 0.7222, 0.2257, 0.4959], ["In", 0.498, 0.4741, 0.4747], ["In", 0.712, 0.7652, 0.4938], ["Sb", 0.103, 0.3906, 0.4391], ["Sb", 0.3552, 0.1474, 0.4352], ["Sb", 0.1395, 0.8605, 0.4378], ["Sb", 0.3828, 0.6204, 0.4315], ["Sb", 0.6427, 0.361, 0.4365], ["Sb", 0.8705, 0.127, 0.4439], ["Sb", 0.6053, 0.8849, 0.4391], ["Sb", 0.8508, 0.6494, 0.4415], ["In", 0.9965, 0.2484, 0.3908], ["In", 0.2467, 0.9993, 0.3891], ["In", 0.9999, 0.7532, 0.3895], ["In", 0.2439, 0.4979, 0.3892], ["In", 0.501, 0.2501, 0.3886], ["In", 0.7499, 0.0007, 0.3915], ["In", 0.5006, 0.7532, 0.3873], ["In", 0.754, 0.5038, 0.3899], ["Sb", 0.125, 0.125, 0.3409], ["Sb", 0.375, 0.375, 0.3409], ["Sb", 0.125, 0.625, 0.3409], ["Sb", 0.375, 0.875, 0.3409], ["Sb", 0.625, 0.125, 0.3409], ["Sb", 0.875, 0.375, 0.3409], ["Sb", 0.625, 0.625, 0.3409], ["Sb", 0.875, 0.875, 0.3409], ["In", 0.0, 0.0, 0.2922], ["In", 0.25, 0.25, 0.2922], ["In", 0.0, 0.5, 0.2922], ["In", 0.25, 0.75, 0.2922], ["In", 0.5, 0.0, 0.2922], ["In", 0.75, 0.25, 0.2922], ["In", 0.5, 0.5, 0.2922], ["In", 0.75, 0.75, 0.2922], ["Sb", 0.125, 0.375, 0.2435], ["Sb", 0.375, 0.125, 0.2435], ["Sb", 0.125, 0.875, 0.2435], ["Sb", 0.375, 0.625, 0.2435], ["Sb", 0.625, 0.375, 0.2435], ["Sb", 0.875, 0.125, 0.2435], ["Sb", 0.625, 0.875, 0.2435], ["Sb", 0.875, 0.625, 0.2435], ["In", 0.0, 0.25, 0.1948], ["In", 0.25, 0.0, 0.1948], ["In", 0.0, 0.75, 0.1948], ["In", 0.25, 0.5, 0.1948], ["In", 0.5, 0.25, 0.1948], ["In", 0.75, 0.0, 0.1948], ["In", 0.5, 0.75, 0.1948], ["In", 0.75, 0.5, 0.1948], ["Sb", 0.125, 0.125, 0.1461], ["Sb", 0.375, 0.375, 0.1461], ["Sb", 0.125, 0.625, 0.1461], ["Sb", 0.375, 0.875, 0.1461], ["Sb", 0.625, 0.125, 0.1461], ["Sb", 0.875, 0.375, 0.1461], ["Sb", 0.625, 0.625, 0.1461], ["Sb", 0.875, 0.875, 0.1461], ["In", 0.0056, 0.9973, 0.0946], ["In", 0.2584, 0.243, 0.0983], ["In", 0.9913, 0.5058, 0.0994], ["In", 0.255, 0.7463, 0.0983], ["In", 0.5013, 0.9983, 0.0982], ["In", 0.7668, 0.2363, 0.0954], ["In", 0.501, 0.4926, 0.0941], ["In", 0.7612, 0.7371, 0.1005], ["Sb", 0.1172, 0.3674, 0.0584], ["Sb", 0.3755, 0.1094, 0.0434], ["Sb", 0.1234, 0.8571, 0.0474], ["Sb", 0.3757, 0.6265, 0.0472], ["Sb", 0.6251, 0.34, 0.0461], ["Sb", 0.8956, 0.1224, 0.0388], ["Sb", 0.6545, 0.8831, 0.0577], ["Sb", 0.8598, 0.6071, 0.0465], ["In", 0.0557, 0.2414, 0.9952], ["In", 0.2883, 0.9399, 0.0022], ["In", 0.9788, 0.742, 0.9981], ["In", 0.1939, 0.5234, 0.0115], ["In", 0.5658, 0.1501, 0.0051], ["In", 0.7801, 0.9724, 0.995], ["In", 0.523, 0.7636, 0.0144], ["In", 0.7035, 0.4934, 0.9972], ["Al", 0.4478, 0.6957, 0.6287], ["O", 0.3236, 0.0464, 0.6102], ["O", 0.2257, 0.0454, 0.6773], ["Hf", 0.8798, 0.0438, 0.6414], ["N", 0.0539, 0.3575, 0.9469], ["O", 0.8005, 0.4772, 0.8509], ["O", 0.4202, 0.8637, 0.9759], ["Al", 0.7037, 0.3918, 0.5823], ["O", 0.4785, 0.0233, 0.9046], ["O", 0.486, 0.7393, 0.6757], ["Hf", 0.7031, 0.8532, 0.5874], ["O", 0.9725, 0.5969, 0.7411], ["O", 0.5394, 0.5071, 0.972], ["O", 0.6337, 0.1049, 0.7021], ["O", 0.4692, 0.5994, 0.7432], ["Hf", 0.0796, 0.2948, 0.7368], ["O", 0.1928, 0.0491, 0.5464], ["O", 0.8882, 0.7959, 0.7499], ["O", 0.8347, 0.9336, 0.599], ["Hf", 0.1313, 0.6034, 0.7522], ["Al", 0.2155, 0.8375, 0.7443], ["O", 0.111, 0.7548, 0.7428], ["N", 0.5669, 0.7615, 0.9489], ["N", 0.6932, 0.2519, 0.5567], ["Al", 0.6089, 0.599, 0.5628], ["Hf", 0.8381, 0.6574, 0.7702], ["O", 0.1901, 0.097, 0.8778], ["Hf", 0.0001, 0.8643, 0.7177], ["Hf", 0.2068, 0.544, 0.6414], ["O", 0.3648, 0.1932, 0.6771], ["O", 0.2675, 0.7411, 0.9444], ["O", 0.7667, 0.1054, 0.7596], ["O", 0.2279, 0.2833, 0.8665], ["Hf", 0.9251, 0.5788, 0.685], ["Al", 0.7315, 0.1253, 0.8159], ["Al", 0.1091, 0.5919, 0.5581], ["O", 0.8096, 0.3399, 0.613], ["O", 0.7851, 0.9914, 0.8221], ["O", 0.7983, 0.6595, 0.7021], ["Hf", 0.6243, 0.0245, 0.7536], ["N", 0.9342, 0.635, 0.8224], ["O", 0.8518, 0.1442, 0.6929], ["Hf", 0.4657, 0.2948, 0.6102], ["Al", 0.4518, 0.8623, 0.6916], ["O", 0.6435, 0.7305, 0.5508], ["O", 0.9365, 0.5349, 0.8995], ["Hf", 0.6121, 0.0316, 0.6469], ["Al", 0.1486, 0.9669, 0.6461], ["O", 0.4674, 0.3931, 0.6624], ["O", 0.7732, 0.506, 0.7655], ["O", 0.1174, 0.4382, 0.7585], ["Al", 0.2097, 0.0708, 0.7348], ["Al", 0.4134, 0.7487, 0.9393], ["O", 0.7965, 0.7835, 0.8142], ["Al", 0.3584, 0.0625, 0.6619], ["Al", 0.3576, 0.2114, 0.7319], ["Al", 0.9526, 0.5054, 0.8457], ["O", 0.0344, 0.3578, 0.5912], ["Hf", 0.3973, 0.5488, 0.7971], ["O", 0.8642, 0.9963, 0.8975], ["O", 0.288, 0.5915, 0.7569], ["Al", 0.8272, 0.8937, 0.7853], ["O", 0.4559, 0.2298, 0.5543], ["O", 0.8257, 0.447, 0.9543], ["O", 0.801, 0.8458, 0.5349], ["N", 0.7118, 0.6165, 0.9556], ["N", 0.9071, 0.1488, 0.5888], ["Al", 0.3839, 0.5129, 0.5435], ["O", 0.1645, 0.8868, 0.6022], ["N", 0.8867, 0.9226, 0.6832], ["Al", 0.1556, 0.9203, 0.5504], ["O", 0.8186, 0.2248, 0.8241], ["O", 0.1401, 0.1967, 0.6103], ["O", 0.6159, 0.5241, 0.8911], ["Hf", 0.2114, 0.24, 0.66], ["Hf", 0.0439, 0.101, 0.5802], ["O", 0.5381, 0.6072, 0.6088], ["O", 0.0471, 0.2981, 0.6786], ["Al", 0.0669, 0.9926, 0.7931], ["Al", 0.4657, 0.4983, 0.6274], ["N", 0.3634, 0.5892, 0.6492], ["Al", 0.5801, 0.4732, 0.8433], ["O", 0.6719, 0.3099, 0.6891], ["Al", 0.8917, 0.0956, 0.7395], ["Hf", 0.0804, 0.7477, 0.8427], ["O", 0.3942, 0.8271, 0.8955], ["O", 0.5368, 0.9924, 0.8018], ["N", 0.0175, 0.9559, 0.5402], ["N", 0.8556, 0.8423, 0.9624], ["O", 0.9427, 0.9809, 0.7607], ["O", 0.8867, 0.5335, 0.6255], ["O", 0.2121, 0.8229, 0.8656], ["Hf", 0.2731, 0.1461, 0.831], ["O", 0.3456, 0.2344, 0.784], ["Al", 0.1468, 0.4049, 0.8097], ["Hf", 0.5493, 0.932, 0.9394], ["N", 0.7295, 0.5251, 0.564], ["Hf", 0.4357, 0.9385, 0.5931], ["O", 0.6753, 0.8952, 0.9033], ["Al", 0.6009, 0.5777, 0.7559], ["Hf", 0.9791, 0.4844, 0.9519], ["Al", 0.5508, 0.3627, 0.7012], ["O", 0.666, 0.0912, 0.8633], ["O", 0.4395, 0.3579, 0.9164], ["Hf", 0.3563, 0.6589, 0.7068], ["Hf", 0.1839, 0.3416, 0.5826], ["N", 0.1648, 0.6685, 0.6013], ["O", 0.5154, 0.5498, 0.5304], ["O", 0.1114, 0.8575, 0.6729], ["Hf", 0.1186, 0.2568, 0.9091], ["O", 0.9536, 0.8001, 0.8775], ["Al", 0.9735, 0.0597, 0.8802], ["O", 0.2818, 0.8526, 0.7909], ["O", 0.1382, 0.6451, 0.8889], ["N", 0.5267, 0.9065, 0.734], ["O", 0.6393, 0.3626, 0.8222], ["N", 0.6295, 0.0274, 0.9755], ["O", 0.7347, 0.1153, 0.6278], ["N", 0.2051, 0.2146, 0.7229], ["O", 0.2177, 0.3858, 0.6441], ["Al", 0.8627, 0.7259, 0.8524], ["O", 0.3469, 0.6406, 0.84], ["O", 0.2224, 0.255, 0.5352], ["O", 0.9745, 0.5666, 0.5491], ["O", 0.1784, 0.0772, 0.789], ["O", 0.1508, 0.6374, 0.8113], ["Hf", 0.9525, 0.3841, 0.6381], ["O", 0.9598, 0.7298, 0.6669], ["O", 0.5639, 0.5677, 0.8068], ["O", 0.975, 0.1909, 0.7591], ["Hf", 0.7737, 0.5327, 0.9064], ["N", 0.4546, 0.4184, 0.8255], ["Al", 0.9601, 0.8749, 0.9224], ["O", 0.3654, 0.0197, 0.8281], ["O", 0.8611, 0.4369, 0.6914], ["O", 0.1971, 0.6171, 0.6938], ["O", 0.1144, 0.2763, 0.8026], ["O", 0.7739, 0.3064, 0.7493], ["Hf", 0.7294, 0.7631, 0.9371], ["O", 0.6176, 0.4703, 0.7229], ["N", 0.331, 0.8189, 0.7158], ["Al", 0.1404, 0.6859, 0.9385], ["O", 0.3921, 0.4411, 0.5884], ["Hf", 0.8029, 0.7938, 0.6713], ["O", 0.6126, 0.1057, 0.5009], ["N", 0.1415, 0.1592, 0.954], ["Hf", 0.569, 0.1232, 0.558], ["Hf", 0.3576, 0.3627, 0.8678], ["Al", 0.1608, 0.0466, 0.9247], ["Al", 0.7463, 0.9847, 0.8739], ["Hf", 0.3961, 0.4774, 0.9456], ["O", 0.4785, 0.2895, 0.7362], ["O", 0.1326, 0.9531, 0.74], ["Hf", 0.0673, 0.7712, 0.6247], ["O", 0.9917, 0.1985, 0.8822], ["O", 0.0457, 0.9819, 0.9129], ["N", 0.5947, 0.9707, 0.5858], ["N", 0.4316, 0.2124, 0.8499], ["Al", 0.2627, 0.8492, 0.912], ["O", 0.6074, 0.1638, 0.7941], ["O", 0.5367, 0.1589, 0.6198], ["N", 0.3586, 0.4361, 0.4993], ["Hf", 0.7843, 0.3773, 0.8039], ["O", 0.0584, 0.7934, 0.9449], ["O", 0.1258, 0.6252, 0.5073], ["O", 0.2985, 0.4355, 0.9836], ["O", 0.707, 0.8974, 0.76], ["O", 0.9652, 0.7666, 0.5813], ["O", 0.0886, 0.469, 0.8501], ["Hf", 0.356, 0.7874, 0.8379], ["O", 0.2299, 0.8156, 0.5346], ["Al", 0.2054, 0.5507, 0.8598], ["O", 0.3505, 0.0625, 0.7388], ["Al", 0.2797, 0.7357, 0.5745], ["O", 0.0515, 0.5069, 0.6591], ["Al", 0.9136, 0.8802, 0.5611], ["O", 0.996, 0.0681, 0.8286], ["O", 0.6831, 0.8856, 0.6509], ["O", 0.185, 0.489, 0.5738], ["O", 0.2654, 0.4615, 0.8209], ["O", 0.94, 0.3817, 0.8156], ["Al", 0.7882, 0.2116, 0.595], ["O", 0.2898, 0.4871, 0.8967], ["N", 0.4615, 0.9703, 0.6563], ["N", 0.0809, 0.5977, 0.9751], ["O", 0.6643, 0.6959, 0.7589], ["O", 0.4382, 0.6223, 0.9256], ["O", 0.3145, 0.2516, 0.6064], ["Hf", 0.4986, 0.2799, 0.7998], ["Hf", 0.848, 0.6134, 0.5812], ["O", 0.7766, 0.6865, 0.8887], ["Al", 0.5957, 0.8096, 0.7673], ["O", 0.7781, 0.7303, 0.6162], ["O", 0.0605, 0.8683, 0.8102], ["Hf", 0.9747, 0.226, 0.8209], ["Al", 0.573, 0.6042, 0.9372], ["N", 0.3918, 0.7923, 0.5972], ["N", 0.0324, 0.0275, 0.6312], ["O", 0.2472, 0.9562, 0.9411], ["O", 0.3211, 0.6338, 0.5434], ["N", 0.4268, 0.0324, 0.5413], ["Hf", 0.4059, 0.9407, 0.7732], ["O", 0.5804, 0.3982, 0.6028], ["Hf", 0.5068, 0.0797, 0.8522], ["Al", 0.7474, 0.4163, 0.7187], ["O", 0.4814, 0.8021, 0.8018], ["Hf", 0.3144, 0.1375, 0.5608], ["Al", 0.7342, 0.2038, 0.7127]]}, "structure_after_r2scan": {"lattice_angstrom": [[13.113, 0.0, 0.0], [0.0, 13.113, 0.0], [0.0, 0.0, 33.656]], "sites_fractional": [["In", 0.0102, 0.9889, 0.4801], ["In", 0.2789, 0.3192, 0.4813], ["In", 0.0018, 0.5491, 0.4865], ["In", 0.2599, 0.7049, 0.4898], ["In", 0.484, 0.0254, 0.4826], ["In", 0.7279, 0.2255, 0.4963], ["In", 0.5021, 0.4779, 0.4749], ["In", 0.7181, 0.7656, 0.495], ["Sb", 0.1058, 0.3922, 0.4406], ["Sb", 0.3584, 0.1479, 0.4359], ["Sb", 0.1429, 0.8612, 0.4382], ["Sb", 0.387, 0.6233, 0.4317], ["Sb", 0.6445, 0.3606, 0.4371], ["Sb", 0.8745, 0.1267, 0.444], ["Sb", 0.6084, 0.8845, 0.4403], ["Sb", 0.8535, 0.6485, 0.4419], ["In", 0.9988, 0.2509, 0.3914], ["In", 0.2489, 0.0012, 0.3893], ["In", 0.001, 0.7546, 0.3902], ["In", 0.2458, 0.4998, 0.39], ["In", 0.5025, 0.2513, 0.3889], ["In", 0.7506, 0.0011, 0.3921], ["In", 0.503, 0.7561, 0.3873], ["In", 0.7541, 0.5036, 0.3903], ["Sb", 0.125, 0.125, 0.3409], ["Sb", 0.375, 0.375, 0.3409], ["Sb", 0.125, 0.625, 0.3409], ["Sb", 0.375, 0.875, 0.3409], ["Sb", 0.625, 0.125, 0.3409], ["Sb", 0.875, 0.375, 0.3409], ["Sb", 0.625, 0.625, 0.3409], ["Sb", 0.875, 0.875, 0.3409], ["In", 0.0, 0.0, 0.2922], ["In", 0.25, 0.25, 0.2922], ["In", 0.0, 0.5, 0.2922], ["In", 0.25, 0.75, 0.2922], ["In", 0.5, 0.0, 0.2922], ["In", 0.75, 0.25, 0.2922], ["In", 0.5, 0.5, 0.2922], ["In", 0.75, 0.75, 0.2922], ["Sb", 0.125, 0.375, 0.2435], ["Sb", 0.375, 0.125, 0.2435], ["Sb", 0.125, 0.875, 0.2435], ["Sb", 0.375, 0.625, 0.2435], ["Sb", 0.625, 0.375, 0.2435], ["Sb", 0.875, 0.125, 0.2435], ["Sb", 0.625, 0.875, 0.2435], ["Sb", 0.875, 0.625, 0.2435], ["In", 0.0, 0.25, 0.1948], ["In", 0.25, 0.0, 0.1948], ["In", 0.0, 0.75, 0.1948], ["In", 0.25, 0.5, 0.1948], ["In", 0.5, 0.25, 0.1948], ["In", 0.75, 0.0, 0.1948], ["In", 0.5, 0.75, 0.1948], ["In", 0.75, 0.5, 0.1948], ["Sb", 0.125, 0.125, 0.1461], ["Sb", 0.375, 0.375, 0.1461], ["Sb", 0.125, 0.625, 0.1461], ["Sb", 0.375, 0.875, 0.1461], ["Sb", 0.625, 0.125, 0.1461], ["Sb", 0.875, 0.375, 0.1461], ["Sb", 0.625, 0.625, 0.1461], ["Sb", 0.875, 0.875, 0.1461], ["In", 0.0053, 0.9985, 0.0942], ["In", 0.2606, 0.2414, 0.0975], ["In", 0.9932, 0.5032, 0.0992], ["In", 0.2544, 0.7468, 0.0981], ["In", 0.5028, 0.9977, 0.0978], ["In", 0.7641, 0.2387, 0.0944], ["In", 0.5007, 0.4926, 0.094], ["In", 0.7616, 0.7368, 0.1006], ["Sb", 0.121, 0.368, 0.0579], ["Sb", 0.3809, 0.111, 0.0425], ["Sb", 0.1249, 0.8598, 0.0467], ["Sb", 0.3779, 0.6285, 0.0468], ["Sb", 0.6237, 0.3446, 0.0448], ["Sb", 0.8961, 0.1248, 0.0386], ["Sb", 0.6579, 0.8836, 0.0575], ["Sb", 0.8627, 0.6088, 0.0468], ["In", 0.057, 0.2426, 0.9945], ["In", 0.2916, 0.9419, 0.0019], ["In", 0.9825, 0.7429, 0.9977], ["In", 0.1991, 0.5235, 0.0106], ["In", 0.5681, 0.1564, 0.002], ["In", 0.7827, 0.9736, 0.9943], ["In", 0.5265, 0.7655, 0.0137], ["In", 0.7084, 0.4967, 0.9967], ["Al", 0.4532, 0.6972, 0.6292], ["O", 0.3285, 0.0494, 0.6107], ["O", 0.2306, 0.048, 0.6779], ["Hf", 0.8848, 0.0457, 0.6417], ["N", 0.0576, 0.358, 0.9465], ["O", 0.804, 0.4822, 0.8504], ["O", 0.4234, 0.8658, 0.9767], ["Al", 0.7095, 0.3948, 0.582], ["O", 0.4819, 0.0266, 0.9049], ["O", 0.4903, 0.7418, 0.6759], ["Hf", 0.7096, 0.8556, 0.5888], ["O", 0.9784, 0.598, 0.741], ["O", 0.5443, 0.5096, 0.9727], ["O", 0.6384, 0.1078, 0.7025], ["O", 0.4735, 0.602, 0.743], ["Hf", 0.0841, 0.2965, 0.7372], ["O", 0.1987, 0.052, 0.5455], ["O", 0.8858, 0.7976, 0.7459], ["O", 0.8392, 0.9383, 0.5981], ["Hf", 0.1367, 0.6048, 0.752], ["Al", 0.2191, 0.84, 0.7451], ["O", 0.1156, 0.7564, 0.7429], ["N", 0.5695, 0.7628, 0.9491], ["N", 0.6983, 0.2543, 0.5565], ["Al", 0.6137, 0.6005, 0.5631], ["Hf", 0.8441, 0.658, 0.7695], ["O", 0.1946, 0.1008, 0.8787], ["Hf", 0.006, 0.8662, 0.718], ["Hf", 0.2105, 0.5467, 0.6417], ["O", 0.3697, 0.1953, 0.6782], ["O", 0.2716, 0.7439, 0.945], ["O", 0.7706, 0.1076, 0.7604], ["O", 0.2332, 0.2848, 0.8663], ["Hf", 0.9296, 0.5788, 0.6849], ["Al", 0.7353, 0.1275, 0.8163], ["Al", 0.1133, 0.5964, 0.5588], ["O", 0.8148, 0.3424, 0.6125], ["O", 0.7874, 0.9923, 0.8224], ["O", 0.8021, 0.6545, 0.7023], ["Hf", 0.6285, 0.0268, 0.7539], ["N", 0.942, 0.6371, 0.8225], ["O", 0.8551, 0.1447, 0.6935], ["Hf", 0.4727, 0.2975, 0.609], ["Al", 0.4564, 0.8646, 0.6918], ["O", 0.6513, 0.7315, 0.5516], ["O", 0.9422, 0.5352, 0.8991], ["Hf", 0.6174, 0.0344, 0.6477], ["Al", 0.1532, 0.9704, 0.6466], ["O", 0.4742, 0.3955, 0.6622], ["O", 0.7816, 0.507, 0.7656], ["O", 0.1232, 0.4399, 0.7588], ["Al", 0.2146, 0.0738, 0.7354], ["Al", 0.4175, 0.7498, 0.9393], ["O", 0.8053, 0.7842, 0.8129], ["Al", 0.3628, 0.0656, 0.6623], ["Al", 0.3621, 0.2142, 0.7326], ["Al", 0.9595, 0.507, 0.8455], ["O", 0.0408, 0.3596, 0.591], ["Hf", 0.4027, 0.5516, 0.7973], ["O", 0.8666, 0.9986, 0.8982], ["O", 0.2933, 0.5941, 0.7573], ["Al", 0.831, 0.8964, 0.7849], ["O", 0.4622, 0.231, 0.5539], ["O", 0.8309, 0.4502, 0.9546], ["O", 0.8058, 0.849, 0.5348], ["N", 0.7162, 0.6195, 0.9552], ["N", 0.9131, 0.1521, 0.5888], ["Al", 0.388, 0.5168, 0.5436], ["O", 0.1679, 0.8914, 0.6026], ["N", 0.8953, 0.9233, 0.6818], ["Al", 0.1614, 0.9239, 0.5508], ["O", 0.8235, 0.2263, 0.8245], ["O", 0.1478, 0.2003, 0.61], ["O", 0.6206, 0.5266, 0.8912], ["Hf", 0.2165, 0.2428, 0.6605], ["Hf", 0.0498, 0.1045, 0.5812], ["O", 0.5426, 0.6088, 0.6089], ["O", 0.0543, 0.2991, 0.6786], ["Al", 0.0713, 0.9942, 0.7934], ["Al", 0.4695, 0.5004, 0.6275], ["N", 0.3678, 0.5915, 0.6492], ["Al", 0.5862, 0.4751, 0.8431], ["O", 0.6764, 0.3121, 0.6897], ["Al", 0.8952, 0.0973, 0.7402], ["Hf", 0.0846, 0.7481, 0.8422], ["O", 0.399, 0.8295, 0.8961], ["O", 0.5402, 0.9942, 0.8015], ["N", 0.0234, 0.9583, 0.5407], ["N", 0.859, 0.8437, 0.9623], ["O", 0.9446, 0.9814, 0.7611], ["O", 0.8931, 0.5353, 0.6251], ["O", 0.216, 0.8256, 0.866], ["Hf", 0.2785, 0.1475, 0.8311], ["O", 0.3495, 0.2372, 0.7845], ["Al", 0.1532, 0.4064, 0.8098], ["Hf", 0.5515, 0.9342, 0.939], ["N", 0.7352, 0.5281, 0.5639], ["Hf", 0.4404, 0.9399, 0.594], ["O", 0.678, 0.8971, 0.9034], ["Al", 0.6043, 0.5811, 0.7554], ["Hf", 0.9837, 0.4851, 0.9513], ["Al", 0.5558, 0.3656, 0.7016], ["O", 0.6699, 0.0934, 0.8639], ["O", 0.4437, 0.3584, 0.9171], ["Hf", 0.3605, 0.6621, 0.7071], ["Hf", 0.1918, 0.3457, 0.5833], ["N", 0.1682, 0.6735, 0.6019], ["O", 0.5195, 0.5543, 0.5303], ["O", 0.1163, 0.8612, 0.6734], ["Hf", 0.1249, 0.2566, 0.9088], ["O", 0.958, 0.8023, 0.8775], ["Al", 0.9761, 0.0613, 0.8804], ["O", 0.2847, 0.8547, 0.7917], ["O", 0.1439, 0.6474, 0.8887], ["N", 0.5323, 0.9088, 0.7339], ["O", 0.6454, 0.364, 0.8229], ["N", 0.6317, 0.0286, 0.9754], ["O", 0.7397, 0.1178, 0.6271], ["N", 0.2096, 0.2175, 0.7236], ["O", 0.2244, 0.3889, 0.6445], ["Al", 0.8685, 0.7275, 0.8519], ["O", 0.3518, 0.644, 0.8401], ["O", 0.2294, 0.2587, 0.5358], ["O", 0.9785, 0.5715, 0.5496], ["O", 0.1821, 0.0796, 0.7896], ["O", 0.1574, 0.6395, 0.8112], ["Hf", 0.9585, 0.3848, 0.6374], ["O", 0.9644, 0.7304, 0.6677], ["O", 0.569, 0.5691, 0.8065], ["O", 0.9806, 0.1908, 0.7593], ["Hf", 0.7784, 0.5351, 0.9057], ["N", 0.4606, 0.4207, 0.8264], ["Al", 0.9642, 0.8765, 0.9223], ["O", 0.3692, 0.0202, 0.8288], ["O", 0.8667, 0.4365, 0.6912], ["O", 0.203, 0.6192, 0.6943], ["O", 0.1181, 0.2786, 0.803], ["O", 0.7795, 0.308, 0.7497], ["Hf", 0.7339, 0.7654, 0.9363], ["O", 0.6234, 0.4724, 0.7236], ["N", 0.3368, 0.823, 0.7174], ["Al", 0.1451, 0.6875, 0.9384], ["O", 0.3958, 0.444, 0.5882], ["Hf", 0.8076, 0.7955, 0.6746], ["O", 0.6191, 0.1059, 0.5012], ["N", 0.1464, 0.1605, 0.9547], ["Hf", 0.5749, 0.1232, 0.5586], ["Hf", 0.363, 0.3641, 0.8681], ["Al", 0.1643, 0.048, 0.9249], ["Al", 0.7494, 0.987, 0.8741], ["Hf", 0.4005, 0.478, 0.9456], ["O", 0.4824, 0.2938, 0.7368], ["O", 0.1365, 0.9563, 0.7406], ["Hf", 0.0699, 0.7759, 0.6254], ["O", 0.9971, 0.1991, 0.8825], ["O", 0.0486, 0.9845, 0.9134], ["N", 0.599, 0.9714, 0.5869], ["N", 0.436, 0.2145, 0.85], ["Al", 0.2673, 0.8512, 0.9121], ["O", 0.6111, 0.1663, 0.7949], ["O", 0.5428, 0.1618, 0.6196], ["N", 0.3617, 0.4407, 0.4992], ["Hf", 0.7895, 0.379, 0.8042], ["O", 0.0619, 0.7944, 0.9449], ["O", 0.1304, 0.6266, 0.5075], ["O", 0.3047, 0.4335, 0.9841], ["O", 0.7111, 0.8994, 0.76], ["O", 0.9686, 0.7706, 0.5816], ["O", 0.0954, 0.4716, 0.85], ["Hf", 0.3601, 0.7911, 0.8382], ["O", 0.2349, 0.8185, 0.5353], ["Al", 0.2119, 0.5541, 0.8592], ["O", 0.3548, 0.0651, 0.7399], ["Al", 0.2839, 0.7385, 0.5755], ["O", 0.0569, 0.5077, 0.6592], ["Al", 0.918, 0.8836, 0.5609], ["O", 0.9998, 0.0683, 0.8289], ["O", 0.691, 0.891, 0.6521], ["O", 0.1879, 0.4933, 0.5748], ["O", 0.2719, 0.4634, 0.821], ["O", 0.9445, 0.3828, 0.8172], ["Al", 0.7935, 0.2139, 0.5948], ["O", 0.2951, 0.49, 0.8971], ["N", 0.4663, 0.9735, 0.6568], ["N", 0.0855, 0.5983, 0.9749], ["O", 0.668, 0.6988, 0.7586], ["O", 0.442, 0.6236, 0.9262], ["O", 0.3216, 0.2549, 0.607], ["Hf", 0.5031, 0.283, 0.8001], ["Hf", 0.851, 0.6175, 0.5822], ["O", 0.7824, 0.6889, 0.8884], ["Al", 0.5997, 0.8123, 0.7672], ["O", 0.7831, 0.7332, 0.6182], ["O", 0.0646, 0.869, 0.8097], ["Hf", 0.9793, 0.2269, 0.8212], ["Al", 0.5768, 0.6059, 0.9371], ["N", 0.3966, 0.7945, 0.5981], ["N", 0.0376, 0.0328, 0.6323], ["O", 0.2502, 0.9575, 0.9415], ["O", 0.3247, 0.6372, 0.5439], ["N", 0.4325, 0.0346, 0.542], ["Hf", 0.4096, 0.9414, 0.7727], ["O", 0.5856, 0.4019, 0.6016], ["Hf", 0.5106, 0.0813, 0.8519], ["Al", 0.7532, 0.4179, 0.719], ["O", 0.4858, 0.804, 0.8024], ["Hf", 0.3192, 0.1399, 0.5616], ["Al", 0.7382, 0.2062, 0.7132]]}, "definitions": "The barrier for holes is the channel's valence edge less the insulator's, and that for electrons is the insulator's conduction edge less the channel's. By our own rule, the glass's valence edge passes over one filled level for every 20 anions, which in oxides usually puts it 0.2 to 0.7 eV under the highest, and with nitrogen can put it further. Its conduction edge passes over up to as many empty levels that are spread over fewer than ten atoms.", "notes_on_the_results": {"caveats": ["The channel has next to no gap in this calculation, and any that the real one has would lower the barrier for electrons."]}, "run_times": ["r²SCAN and HSE06 on the channel's crystal in our DFT code (8 atoms): 59 s on 16 vCPUs (AMD EPYC).", "melt, quench and vibrations of the glass with PET-MAD, 6 runs (114 atoms): 3,104 to 4,281 s each on 4 vCPUs (AMD EPYC).", "r²SCAN relaxation of the glass in our DFT code, 6 runs (114 atoms): 205 to 747 s each on 16 vCPUs (Intel Xeon).", "levels of the glass in our DFT code, once with HSE06 and twice with dielectric-dependent PBE0, 6 runs (114 atoms): 409 to 640 s each on 16 vCPUs (AMD EPYC).", "melt and quench of the insulator on the channel with PET-MAD, 10 runs (296 atoms): 1,260 to 3,901 s each on 16 vCPUs (AMD EPYC).", "r²SCAN relaxation of the stack in our DFT code, 10 runs (296 atoms): 622 to 1,046 s each on 16 vCPUs (AMD EPYC, Intel Xeon)."]}